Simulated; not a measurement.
{"formula": "K2Sc2SnS6", "space_group": "C2/m", "property": "orbital make-up of the electronic states", "method": {"name": "r²SCAN+rVV10, with Löwdin's projections of the states", "program": "our DFT code", "known_error": "In our tests on 61 crystals, our DFT code and VASP agreed within 0.05 eV on a centre and 1 point on a share nine times in ten, but another choice of orbitals often changes a share by 10 to 60% of itself, and typically moves a centre by 0.1 eV, or by 0.3 for an early metal's d and 0.7 for a metal's p."}, "notes": ["Our DFT code projects the states on free atoms' orbitals, made orthogonal by Löwdin's method, and our own script averages over energy, so counts and shares are approximate.", "A shell's centre is the mean energy of the middle 80% of its filled states, over all its element's atoms, and its marks are the means around their 10% and 90% points. Its count includes its share of the bonds, so a formally empty shell has one too.", "Energies are from the valence-band top, and states are counted down to −17 eV. A shell may have gaps between its marks, so its centre is a mean and needn't be a level. Weight in a distant band can pull a mark far out, and the centre too.", "The shares of the highest filled and the lowest empty state are means over any states that are degenerate with them. Those within 0.3 eV can differ, since a flatter band nearby can outweigh that state.", "The rest of the states lies in shells that aren't named, such as most elements' outer s, or in no orbital, as between the atoms. Most metals' empty p shells aren't projected on, so their neighbours' counts and shares take in part of that weight.", "The d shell of Sc is wide enough to take in part of the neighbours' states, so its weight in the filled states can be too high.", "These states are calculated without spin–orbit coupling, which would split Sn 5p.", "The remaining notes are on the crystal's structure and ground state.", "The gap in r²SCAN+rVV10 is typically 20 to 30% too narrow, by our tests."], "values": {"filled_shells": {"K 3p": {"electrons_per_atom": 6.0, "centre_eV": -13.0, "lower_mark_eV": -13.2, "upper_mark_eV": -12.5}, "Sc 3d": {"electrons_per_atom": 1.5, "centre_eV": null, "lower_mark_eV": null, "upper_mark_eV": -1.0}, "Sn 5s": {"electrons_per_atom": 1.1, "centre_eV": -7.6, "lower_mark_eV": -12.8, "upper_mark_eV": -5.9}, "Sn 5p": {"electrons_per_atom": 2.0, "centre_eV": null, "lower_mark_eV": null, "upper_mark_eV": -2.4}, "S 3p": {"electrons_per_atom": 4.9, "centre_eV": -1.73, "lower_mark_eV": -3.6, "upper_mark_eV": -0.5}}, "shares_within_0.3_eV_of_the_valence_band_top_percent": {"S 3p": 95, "Sc 3d": 2, "Sn 5p": 1, "the rest": 2}, "shares_within_0.3_eV_of_the_conduction_band_bottom_percent": {"Sc 3d": 43, "Sn 5s": 26, "S 3p": 25, "the rest": 7}, "shares_of_the_highest_filled_state_percent": {"S 3p": 96, "Sn 5p": 1, "Sc 3d": 1, "the rest": 1}, "shares_of_the_lowest_empty_state_percent": {"Sc 3d": 45, "Sn 5s": 25, "S 3p": 22, "the rest": 8}}, "structure": {"cell": {"a": 6.482, "b": 11.248, "c": 7.751, "beta": 106.41}, "sites": [["K", "4g", 0, 0.168, 0], ["Sc", "4h", 0, 0.3326, 0.5], ["Sn", "2c", 0, 0, 0.5], ["S", "4i", 0.2644, 0, 0.3093], ["S", "8j", 0.2308, 0.1649, 0.692]], "relaxed_in": "r²SCAN+rVV10", "starting_structure": "a calculated one from the Alexandria database"}, "ground_state": {"method": "r²SCAN+rVV10", "program": "our DFT code", "energy_above_hull_meV_per_atom": 7, "magnetic_order": "none"}, "notes_on_the_results": {"notes": ["Part of Sc 3d lies far down, among the s bands, which pull its lower mark down to −9.1 eV, and can pull its centre too, which comes out at −2.37 eV, so neither is given as a value.", "Part of Sn 5p lies far down, among the s bands, which pull its lower mark down to −11.8 eV, and can pull its centre too, which comes out at −5.84 eV, so neither is given as a value.", "The highest energy at which K 3p holds most of the states is −12.77 eV, with no empty range between that and the next filled states."]}, "run_times": {"this_property": ["Our DFT code, r²SCAN+rVV10 single point with density of states (11 atoms, 100 k-points, 800-point k-mesh for the density of states): 20 s on 16 vCPUs (AMD EPYC)."]}}